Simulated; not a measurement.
{"title": "H• breaking the last Si–Si back bond of (*Si)SiHCl₂, on Si(111), with one H on each top Si atom", "sort": "a radical's attack on the last back bond", "process": "chemical etching, by neutral molecules or atoms in a vacuum, with no ions, light or solvent", "equation": "(*Si)SiHCl₂ + H(g) → *Si• + SiH₂Cl₂(g)", "notation": "A star marks an atom that is bound to the rest of the solid, a dot a dangling bond, and (g) one molecule or atom in the gas.", "surface": "Si(111), with one H on each top Si atom. In place of one H, a further Si atom with H, Cl and Cl was bound to the surface.", "molecules": ["H, hydrogen atom"], "series": [{"series": "A radical breaks one of a surface atom's bonds (the etchant: H; the surface: Si(111), with one H on each top Si atom; the site: 1; the bond: to *Si (a back bond); the atom's bonds to the solid: 1; the atom that the radical attacks: the reacting one; the added atom: Si)", "what_changes": "the atom's end groups", "here": "HCl₂"}], "method": {"slab": "The slab was cut from the bulk crystal, with 3 bilayers and an H-capped back. The lowest bilayer and its H are held. For this record DFT relaxed all but the 27 held atoms of the slab's 75 (Si₅₅H₁₈Cl₂), in a periodic cell of 11.53 by 11.53 Å at 120° (1.15 nm²) that is 27.5 Å high.", "dft": "Plane-wave PAW DFT, with a cutoff of 510 eV (around which the plane waves fade out), a 2×2 mesh of k-points shifted from Γ by 0.5 and 0.5 of a step, Gaussian smearing of 0.01 eV and a dipole correction. Each gas is one molecule in a box, at the same cutoff. Structures were converged on r²SCAN+rVV10's own forces, to 0.03 eV/Å unless a doubt says otherwise, by our optimiser, in which a learned potential only chooses the next point. Each energy is then a single point with a search for lower electronic states, magnetic ones included. The values in HSE06-D3(BJ), rev-vdW-DF2 and RPBE are such single points on r²SCAN+rVV10's structures, and not those methods' own minima or saddles. RPBE has no dispersion term, so can put a state that dispersion binds, as it does a large adsorbed molecule, far too high.", "search": "Paths were searched with the potential PET-MAD (PET-MAD-S 1.6, learned from r²SCAN without spin), with D3(BJ) added. From 1 choice of reacting atoms it relaxed 80 poses with the bonds half made, tried to climb from 2 of them to saddles, and drove the bonds from 26 other starts, and found 0 paths. The lowest paths, if any, were then tried in DFT. A lower path, or another reaction altogether, may exist. Any barrier between the gas and the path's start wasn't searched for in DFT. Beside those counts, a second search from 22 new starts, with another learned potential, offered DFT one further path. Paths that begin after some other reaction were refused. The lowest product was also sought by a second search, from new starts. The searches for paths gave DFT none of this step. In a further try DFT led the etchant to the bond along 5 open lines, which PET-MAD had helped to choose. On a line, one of the etchant's atoms was held near points 0.2 Å apart while the rest relaxed roughly, and was then let go. Saddles were sought freely from the humps of any line that ended as asked. Of 5 starts, 3 gave the step's new bonds with no other change, and 2 took the etchant to another atom or bond. The path that is given came from that try.", "clusters": "A value “on a cluster” is the slab's in HSE06-D3(BJ), plus the named method's less HSE06-D3(BJ)'s on H11Cl2Si5, which is cut from each structure around the reacting atoms, with H on its 9 cut bonds. A gas is its own cluster. Those runs are the DFT code's, all-electron and scalar-relativistic, with the functionals in x2c-TZVPPall with added diffuse functions, and with no counterpoise correction. CCSD(T) is on restricted Hartree–Fock orbitals, with a frozen core and frozen natural orbitals, in x2c-TZVPPall, and MP2 adds the step to x2c-QZVPPall with diffuse functions, without extrapolating. Whatever the cluster leaves out, such as most of a molecule's binding by dispersion, stays the hybrid's. As a test of the cut, the change from r²SCAN+rVV10 to HSE06-D3(BJ) in the reaction energy differs by 0.09 eV between cluster and slab, or 10% of that value.", "zero_point_terms": "They are harmonic, from the vibrations of 9 atoms at and around the reacting bonds, with all the others held.", "warnings": "The optimiser's points go through the program's interface for dynamics, which can warn of a trajectory's energy whenever the search jumps to an unrelated structure. A real change of electronic state at a given structure shows against its single point, and is then listed as a doubt."}, "known_errors": ["For five abstractions of H from silanes and germane by H or Br atoms in the gas, whose measured activation energies are 0.03 to 0.22 eV, r²SCAN+rVV10 and HSE06-D3(BJ) gave no barrier, and CCSD(T) on r²SCAN+rVV10's paths was 67% too low, so all missed our mark. The highest step of one atom's removal didn't predict the measured activation energies of eight whole etches of Si and SiO₂, and missed our mark. Three of those, all by halogens or their atoms, had a stage for which no path to a stable product was found, and the other five were off by 0.8 eV on average (about 80%).", "In a random 44 steps with a whole barrier, a harder search from another seed moved that by a mean 0.04 eV (3%), and lowered no highest saddle by over 0.05 eV, but in two it found only a barrier 0.3 or 0.5 eV (5 or 48%) higher. Of eight with a partial or stray path, it lowered one by 1.05 eV (75% of those barriers' mean). Of 11 with no barrier, it gave a saddle in one. ", "Energies are electronic ones, extrapolated to no smearing, with no zero-point, thermal or entropy terms and no spin–orbit coupling. They hold for this slab and coverage, and the slab's size wasn't varied for this case."], "doubts": ["Semilocal DFT spreads an unpaired electron too widely, which usually lowers a radical's barriers, and can remove them."], "reacting_bonds": {"mechanism_searched": "The radical binds to the reacting Si atom, and the bond parts. An attack on the bond's other atom is another step.", "site_and_mechanism": "directly", "bonds_to_form": ["Si72–H76"], "bonds_to_break": ["Si72–Si46"]}, "outcome": "No barrier was found along this path. DFT followed it to the reacted state. It starts 0.05 eV below the reactants apart, with the gas's nearest atom 3.0 Å from one of the surface's. The etchant was led in along one line, and was let go 2.0 Å from the atom at which it was aimed. From any point to a later one the energy rose by no more than 0.06 eV. The step's largest rise is from the path's end to the products apart. A free etchant may well be drawn to another atom first.", "values": [{"quantity": "barrier from the path's start to its end", "definition": "No saddle was found, in r²SCAN+rVV10. The other methods didn't test that.", "eV": {"r²SCAN+rVV10": 0.0}}, {"quantity": "largest rise", "definition": "Each method's own largest rise from one state to a later one, between the reactants and the products, among the states that it calculated. In r²SCAN+rVV10 it's from the path's end to the products apart.", "eV": {"r²SCAN+rVV10": 0.27, "CCSD(T) on a cluster": 0.34, "HSE06-D3(BJ)": 0.43, "rev-vdW-DF2": 0.29, "RPBE": 0.0, "ωB97M-V on a cluster": 0.36}, "agreement": "The slab's 3 methods with dispersion span 0.16 eV, or 59% of r²SCAN+rVV10's value.", "zero_point_term_to_add_eV": {"r²SCAN+rVV10": -0.01}}, {"quantity": "reaction energy", "definition": "The energy of the products apart less that of the reactants apart. It's negative where the step releases energy. The surface after was relaxed from this path's end, and may not be in its lowest form.", "eV": {"r²SCAN+rVV10": -0.94, "CCSD(T) on a cluster": -0.83, "HSE06-D3(BJ)": -0.67, "rev-vdW-DF2": -0.98, "RPBE": -1.47, "ωB97M-V on a cluster": -0.81}, "agreement": "The slab's 3 methods with dispersion agree on the sign, and span 0.31 eV, or 33% of r²SCAN+rVV10's value. RPBE, without dispersion, has the same sign as r²SCAN+rVV10.", "zero_point_term_to_add_eV": {"r²SCAN+rVV10": 0.2}}, {"quantity": "reaction energy before anything leaves", "definition": "The energy of the path's end less that of the reactants apart.", "eV": {"r²SCAN+rVV10": -1.21, "CCSD(T) on a cluster": -1.16, "HSE06-D3(BJ)": -1.1, "rev-vdW-DF2": -1.27, "RPBE": -1.32, "ωB97M-V on a cluster": -1.17}, "agreement": "The slab's 3 methods with dispersion agree on the sign, and span 0.17 eV, or 14% of r²SCAN+rVV10's value. RPBE, without dispersion, has the same sign as r²SCAN+rVV10.", "zero_point_term_to_add_eV": {"r²SCAN+rVV10": 0.21}}, {"quantity": "desorption energy of what leaves", "definition": "The energy of the products apart less that of the path's end. It includes the surface's relaxation afterwards, and no barrier to it was searched for.", "eV": {"r²SCAN+rVV10": 0.27, "CCSD(T) on a cluster": 0.34, "HSE06-D3(BJ)": 0.43, "rev-vdW-DF2": 0.29, "RPBE": -0.15, "ωB97M-V on a cluster": 0.36}, "agreement": "The slab's 3 methods with dispersion agree on the sign, and span 0.16 eV, or 59% of r²SCAN+rVV10's value. RPBE, without dispersion, has the opposite sign to r²SCAN+rVV10.", "zero_point_term_to_add_eV": {"r²SCAN+rVV10": -0.01}}], "notes": ["A separate search over sites and conformers found no product of this equation alone that lies more than 0.05 eV below this path's."], "states": {"about": "All of these are r²SCAN+rVV10's, unless a key names another method. An atom's number is its place in the cell, and a bonded neighbour is any atom within about 1.3 times the sum of the covalent radii, which at a saddle can be a mere contact. Energies count from the surface before the step, with any arriving gas far away. Stiff vibrations are the harmonic ones above 1300 cm⁻¹, of the atoms around the reacting bonds alone. Bader's charges are left out where their basins were doubtful, and on a slab with covalent bonds between like atoms, where their signs can mislead. Löwdin's are on another scale, and are too positive by the electrons that their orbitals miss, as their mean shows. Atoms' moments are Hirshfeld's. A slab's gap and edges are those of the whole thin slab at its k-points, surface states and underside included, so they aren't the material's own. Those points omit Γ, so they can overstate even the slab's gap, and serve only to compare states. Where a molecule has no bound empty level, its LUMO is a state of its box. The dipole is the whole cell's, and is positive where its positive end is on top.", "in_order": [{"state": "the surface before the step", "is": "a minimum", "lengths_Å": {"Si72–Si46": 2.34}, "stiff_vibrations_per_cm": [2223], "bonded_neighbours_Å": {"Si46": "Si72 2.34, Si37 2.35, Si45 2.35, Si43 2.35", "Si72": "H73 1.48, Cl74 2.06, Cl75 2.06, Si46 2.34"}, "loewdin_charges_e": {"Si46": -0.01, "Si72": 0.8, "mean of all atoms": 0.04}, "gap_eV": {"r²SCAN+rVV10": 1.42, "HSE06-D3(BJ)": 1.85}, "band_edges_from_the_vacuum_eV": {"r²SCAN+rVV10": {"highest_filled": -5.31, "lowest_empty": -3.88}, "HSE06-D3(BJ)": {"highest_filled": -5.56, "lowest_empty": -3.71}}, "dipole_e_Å": -0.17}, {"state": "the arriving gas", "is": "an atom of H", "bonded_neighbours_Å": {"H76": "none"}, "loewdin_charges_e": {"H76": 0.0, "mean of all atoms": 0.0}, "moments_muB": {"molecule": 1.0, "H76": 1.0}}, {"state": "the path's start", "is": "no minimum, but the outer end of the line along which the etchant was led", "energy_eV": -0.05, "lengths_Å": {"Si72–H76": 3.67, "Si72–Si46": 2.34}}, {"state": "the path's end", "is": "a minimum", "energy_eV": -1.21, "lengths_Å": {"Si72–H76": 1.47, "Si72–Si46": 3.51}, "stiff_vibrations_per_cm": [2262, 2275], "bonded_neighbours_Å": {"Si46": "Si43 2.33, Si37 2.33, Si45 2.33", "Si72": "H76 1.47, H73 1.47, Cl74 2.04, Cl75 2.05", "H76": "Si72 1.47"}, "loewdin_charges_e": {"Si46": 0.03, "Si72": 0.93, "H76": -0.1, "mean of all atoms": 0.04}, "moments_muB": {"cell": 1.0, "Si46": 0.53}, "gap_eV": {"r²SCAN+rVV10": 1.09, "HSE06-D3(BJ)": 1.47}, "dipole_e_Å": -0.21}, {"state": "the surface after the step", "is": "a minimum", "bonded_neighbours_Å": {"Si46": "Si37 2.33, Si45 2.33, Si43 2.33"}, "loewdin_charges_e": {"Si46": 0.03, "mean of all atoms": 0.04}, "moments_muB": {"cell": 1.0, "Si46": 0.59}, "gap_eV": {"r²SCAN+rVV10": 1.11, "HSE06-D3(BJ)": 1.49}, "band_edges_from_the_vacuum_eV": {"r²SCAN+rVV10": {"highest_filled": -5.05, "lowest_empty": -3.94}, "HSE06-D3(BJ)": {"highest_filled": -5.28, "lowest_empty": -3.78}}, "dipole_e_Å": 0.0}, {"state": "the leaving gas", "is": "a molecule of SiH₂Cl₂", "lengths_Å": {"Si72–H76": 1.47}, "stiff_vibrations_per_cm": [2265, 2278], "bonded_neighbours_Å": {"Si72": "H73 1.47, H76 1.47, Cl74 2.04, Cl75 2.04", "H76": "Si72 1.47"}, "loewdin_charges_e": {"Si72": 0.97, "H76": -0.08, "mean of all atoms": 0.07}, "homo_lumo_gap_eV": {"r²SCAN+rVV10": 7.38, "HSE06-D3(BJ)": 8.02}}]}, "structures": {"about": "Positions in Å of the reacting groups and the atoms that hold them, with the vacuum along +z. The minima and saddles are r²SCAN+rVV10's. The slab is periodic in its plane, so two bonded atoms may be printed a cell apart.", "the path's start": "Si37 5.78 5.55 13.79; Si43 1.92 5.56 13.77; Si45 3.85 2.21 13.78; Si46 3.85 4.44 14.53; Si72 3.69 4.36 16.86; H73 2.45 3.69 17.32; Cl74 5.26 3.33 17.70; Cl75 3.67 6.24 17.68; H76 6.50 5.95 18.59", "the path's end": "Si37 5.78 5.55 13.77; Si43 1.91 5.55 13.78; Si45 3.84 2.21 13.77; Si46 3.84 4.44 14.44; Si72 4.34 3.66 17.83; H73 3.43 2.68 17.20; Cl74 4.93 2.91 19.64; Cl75 3.33 5.42 18.11; H76 5.55 3.93 17.03"}, "run_times": ["relaxations with the learned potential PET-MAD and D3(BJ) (75 atoms): 28 s on 8 vCPUs (Intel Xeon).", "r²SCAN+rVV10 relaxation, with the learned potential PET-MAD choosing the steps, 11 runs (71 to 76 atoms): 23 to 408 s each on 16 vCPUs (AMD EPYC, AMD EPYC 9755, Intel Xeon).", "r²SCAN+rVV10 single point, with a search for lower electronic states, 13 runs (71 to 76 atoms): 53 to 252 s each on 16 vCPUs (AMD EPYC, Intel Xeon).", "search for the step's paths with the learned potential PET-MAD and D3(BJ), 2 runs (76 atoms): 787 to 2,511 s each on 16 vCPUs (AMD EPYC, Intel Xeon).", "starts for a second search with the learned potential PET-MAD and D3(BJ), 2 runs (76 atoms): 63 to 90 s each on 8 vCPUs (AMD EPYC, Intel Xeon).", "searches for saddles and their ends with a learned potential, and not DFT, 2 runs (76 atoms): 28 to 81 s each on one shared H100.", "single points on a second search's paths with the learned potential PET-MAD and D3(BJ), 2 runs (76 atoms): 24 to 30 s each on 4 vCPUs (Intel Xeon).", "r²SCAN+rVV10 relaxation of a molecule in the DFT code, with the learned potential PET-MAD choosing the steps, 4 runs (1 to 5 atoms): 15 to 36 s each on 8 vCPUs (AMD EPYC, Intel Xeon).", "r²SCAN+rVV10 single point of a molecule in the DFT code, with a search for lower electronic states, 4 runs (1 to 5 atoms): 28 to 53 s each on 8 vCPUs (AMD EPYC, Intel Xeon).", "r²SCAN+rVV10 search for saddles and their ends in the DFT code, with the learned potential PET-MAD choosing the steps, 2 runs (76 atoms): 779 to 2,115 s each on 16 vCPUs (AMD EPYC, Intel Xeon 6975P-C).", "search for the lowest product with the learned potential PET-MAD and D3(BJ), 2 runs (76 atoms): 47 to 171 s each on 16 vCPUs (AMD EPYC).", "first guesses at the step's saddles with the learned potential PET-MAD and D3(BJ) (76 atoms): 98 s on 16 vCPUs (AMD EPYC).", "relaxations with a learned potential, and not DFT (71 atoms): 5 s on one shared H100.", "checks of the proposed structures with the learned potential PET-MAD and D3(BJ) (76 atoms): 22 s on 8 vCPUs (Intel Xeon).", "rev-vdW-DF2 single point of a molecule in the DFT code, with a search for lower electronic states, 2 runs (1 to 5 atoms): 11 to 22 s each on 8 vCPUs (AMD EPYC, Intel Xeon).", "RPBE single point of a molecule in the DFT code, with a search for lower electronic states, 2 runs (1 to 5 atoms): 8 to 12 s each on 8 vCPUs (AMD EPYC).", "HSE06-D3(BJ) single point of a molecule in the DFT code, with a search for lower electronic states, 2 runs (1 to 5 atoms): 8 to 20 s each on 8 vCPUs (AMD EPYC).", "rev-vdW-DF2 single point, with a search for lower electronic states, 5 runs (71 to 76 atoms): 28 to 132 s each on 16 vCPUs (AMD EPYC, Intel Xeon).", "RPBE single point, with a search for lower electronic states, 5 runs (71 to 76 atoms): 27 to 129 s each on 16 vCPUs (AMD EPYC, Intel Xeon, Intel Xeon 6975P-C).", "HSE06-D3(BJ) single point, with a search for lower electronic states, 3 runs (71 to 76 atoms): 11 to 12 s each on one H200.", "r²SCAN+rVV10 force constants by finite differences in the DFT code, 8 runs (71 to 76 atoms): 306 to 1,489 s each on 16 vCPUs (AMD EPYC, Intel Xeon).", "r²SCAN+rVV10 force constants by finite differences in the DFT code, 2 runs (1 to 5 atoms): 29 to 203 s each on 8 vCPUs (AMD EPYC, Intel Xeon).", "ωB97M-V single point, with a search for lower electronic states (76 atoms): 35 s on one H200.", "HSE06-D3(BJ) single point, with a search for lower electronic states, 2 runs (76 atoms): 224 to 692 s each on 16 vCPUs (AMD EPYC, Intel Xeon).", "ωB97M-V single point, with a search for lower electronic states (76 atoms): 1,690 s on 16 vCPUs (AMD EPYC 9755).", "search for open lines to the bond with the learned potential PET-MAD and D3(BJ) (76 atoms): 370 s on 16 vCPUs (AMD EPYC).", "r²SCAN+rVV10 search for a direct attack in the DFT code, with the learned potential PET-MAD choosing the steps, 5 runs (76 atoms): 243 to 3,276 s each on 16 vCPUs (AMD EPYC, Intel Xeon).", "rev-vdW-DF2 single points on 3 structures in the DFT code, with a search for lower electronic states (76 atoms): 202 s on 16 vCPUs (AMD EPYC).", "RPBE single points on 3 structures in the DFT code, with a search for lower electronic states (76 atoms): 222 s on 16 vCPUs (Intel Xeon).", "HSE06-D3(BJ) single points on 3 structures in the DFT code, with a search for lower electronic states (76 atoms): 840 s on 16 vCPUs (Intel Xeon).", "single points of a molecule or a capped cluster in HSE06-D3(BJ), ωB97M-V, r²SCAN+rVV10, in a triple-zeta basis, in the DFT code, 6 runs (1 to 18 atoms): 4 to 71 s each on 8 vCPUs (AMD EPYC, Intel Xeon).", "CCSD(T) of a molecule or a capped cluster in a triple-zeta basis, with MP2 in a quadruple-zeta one, in the DFT code, 3 runs (17 to 18 atoms): 51 to 362 s each on 16 vCPUs (AMD EPYC, Intel Xeon).", "CCSD(T) of a molecule or a capped cluster in a triple-zeta basis, with MP2 in a quadruple-zeta one, in the DFT code, 3 runs (1 to 13 atoms): 3 to 537 s each on 8 vCPUs (AMD EPYC, Intel Xeon)."]}